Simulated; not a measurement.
{"formula": "SrZnAsF", "space_group": "P4/nmm", "property": "point defect", "of": {"defect": "As vacancy"}, "method": {"name": "DD-RSH-CAM supercell at one k-point, with the atoms held where r²SCAN left them after a search in PBEsol, and corrected for its size", "program": "VASP 6.6.1, with our DFT code for the band gap and the permittivities, and pydefect 0.10.1 for the correction", "known_error": "Seven anion vacancies' levels were 0.2 eV from measured ones on average."}, "notes": ["Charges from +3 to +1 were calculated, in a supercell of 64 atoms whose images lie 11.6 Å apart. There, at one mean-value k-point, away from Γ, VASP relaxed six defect structures with PBEsol, and then, with r²SCAN, the best at each charge that the defect held. A relaxation stops, often at its first step in the second functional, once it is predicted to gain under 4 meV more in the first or 8 meV in the second, and that gain is counted. One that runs out of steps may have up to 50 meV left. The size correction (after Kumagai and Oba) uses a static permittivity of 13.1 to 17.0 by axis.", "In our tests on seven alkali halides, DD-RSH-CAM's gap was within 0.45 eV of the measured one in five, and 0.8 and 1.3 eV too wide in the two fluorides. So this gap may be too wide, and levels may lie nearer one edge or both than is given."], "caution": "Some of these results are doubtful; see the notes after them.", "values": {"host_band_gap_eV": 1.96, "stable_charges": null, "transition_levels": [{"charges": "+1/0", "above_valence_band_eV": null, "below_conduction_band_eV": null}]}, "structure": {"origin_choice": 2, "cell": {"a": 4.099, "c": 9.124}, "sites": [["Sr", "2c", 0.25, 0.25, 0.3468], ["Zn", "2a", 0.75, 0.25, 0], ["As", "2c", 0.25, 0.25, 0.8318], ["F", "2b", 0.75, 0.25, 0.5]], "relaxed_in": "r²SCAN", "starting_structure": "a calculated one from the Materials Project"}, "ground_state": {"method": "r²SCAN", "program": "our DFT code", "energy_above_hull_meV_per_atom": 0, "magnetic_order": "none"}, "notes_on_the_results": {"notes": ["VASP then ran DD-RSH-CAM on one of the defect's structures and on the perfect cell, with the atoms held. Those are the states that were stable in r²SCAN or might become so, and the hybrid hasn't tested any other charge. The valence-band top is the perfect cell's highest level, moved by r²SCAN's step from its k-point to the true top, and the gap of 2.0 eV is DD-RSH-CAM's by our DFT code. DD-RSH-CAM's share of exact exchange falls from 100% at short range to 15% at long range, which is the inverse of the crystal's electronic permittivity, and is half way between at 0.4 Å.", "The study in r²SCAN has these doubts. A separate search, for the crystal's doping limits, found this defect lower, with a formation energy at the valence-band top of 2.95 eV at a charge of −1, 4.19 eV at −2 and 5.77 eV at −3. So which charges are stable isn't settled, nor is any level or energy that this undercuts. The hybrid ran only on its structures, so a level beside a charge of +1, 0, −1, −2 and −3 isn't settled here either.", "As the Fermi level rises through the gap, the defect's charge seems to go from +1 to 0. (+1/0) is shallow: no supercell had that charge, and a hydrogen-like model with a calculated band mass of 0.25 free-electron masses binds it by roughly 0.014 eV. No negative state was found to be stable in the gap.", "Counting from the valence-band top, the study from r²SCAN's energies, in HSE06's gap of 1.5 eV, has (+1/0) shallow, about 0.014 eV from the conduction-band bottom by a hydrogen-like model. Not all of that study's levels are settled.", "At a charge of +1, its 4 nearest Zn (at first 2.56 Å away) move about 0.15 Å inwards.", "No run was made at a charge of 0, so a deeper state there isn't ruled out. No run was made at a negative charge, since the search stops where PBEsol shows no level of the defect's own for more electrons, so such a state isn't ruled out.", "The remaining notes are on the crystal's structure and ground state.", "At its size, the gap in r²SCAN is typically 20 to 40% too narrow, by our tests, and can be under half the real one."]}, "run_times": {"this_property": ["Our DFT code, r²SCAN DFPT permittivity and Born charges with their ground state (8 atoms, 144 k-points, 1,152-point k-mesh for the density and further k-points of its own for the field's response): 59 s on 16 vCPUs (AMD EPYC).", "Our DFT code, RPA@r²SCAN dielectric matrix at one q-point with its ground state (8 atoms, 4 k-points, 639 empty bands, 150 eV screening cutoff): 10 s on 16 vCPUs (AMD EPYC).", "Our DFT code, DD-RSH-CAM single point (8 atoms, 147 k-points): 42 s on 16 vCPUs (AMD EPYC).", "Our DFT code, r²SCAN single point (8 atoms, 64 k-points): 6 s on 4 vCPUs (AMD EPYC).", "Our DFT code, HSE06 single point (8 atoms, 147 k-points): 24 s on 16 vCPUs (AMD EPYC).", "Our DFT code, r²SCAN single point with band energies (8 atoms, 128 k-points, bands at 4 k-points): 12 s on 4 vCPUs (Intel Xeon).", "Our DFT code, r²SCAN DFPT Γ-point phonons, permittivity and Born charges with their ground state (8 atoms, 144 k-points, 1,152-point k-mesh for the density and further k-points of its own for the field's response): 74 s on 16 vCPUs (AMD EPYC).", "pydefect, finite-size charge corrections, 8 runs: 2 to 4 s each on 4 vCPUs, summing to 18 s.", "Its runs, timed or not, include those on the perfect crystal, and the semilocal search for the defect's structures."]}}